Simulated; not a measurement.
{"formula": "BaSrCa2Rh", "space_group": "P4/mmm", "property": "plasma frequency and Fermi velocity", "method": {"name": "r²SCAN", "program": "The DFT code and BoltzTraP2 26.3.1", "known_error": "In our tests on 28 metals, its plasma frequencies missed the measured ones by 13% in the median and were mostly too high, most of all in the magnets Fe and FeSn, at 1.7 and 2.6 times the measured."}, "notes": ["BoltzTraP2 interpolated the bands from 648 irreducible k-points. The sums over the Fermi surface are at 300 K, without spin–orbit coupling. The plasma frequency is Drude's, unscreened. All electrons are taken to have one mean free path λ, which isn't calculated. Correlations that make electrons heavier are left out.", "These are the figures of the magnetic order that is given, and can change much with that order.", "The remaining notes are on the crystal's structure and ground state.", "r²SCAN can give a metal moments that are too large, or that the real one lacks, and can choose the wrong order."], "caution": "The crystal's structure or ground state is in some doubt; see the notes after the results.", "structure": {"cell": {"a": 5.737, "c": 5.958}, "sites": [["Ba", "1a", 0, 0, 0], ["Sr", "1c", 0.5, 0.5, 0], ["Ca", "2e", 0, 0.5, 0.5], ["Rh", "1d", 0.5, 0.5, 0.5]], "relaxed_in": "r²SCAN", "starting_structure": "a calculated one from the Alexandria database"}, "values": {"plasma_frequency_eV": 2.53, "rms_fermi_velocity_1e5_m_per_s": 4.11, "resistivity_times_mean_free_path_1e-16_ohm_m2": 33.7, "lowest_plasma_frequency_eV": 2.44, "highest_plasma_frequency_eV": 2.57, "resistivity_times_mean_free_path_along_best_axis_1e-16_ohm_m2": 32.9, "resistivity_times_mean_free_path_along_worst_axis_1e-16_ohm_m2": 35.6, "spin_polarisation_of_current_percent": -36}, "ground_state": {"method": "r²SCAN", "program": "dft", "energy_above_hull_meV_per_atom": 51, "magnetic_order": "ferromagnetic", "kind_of_order_is_decided_in_this_method": false}, "notes_on_the_results": {"notes": ["The plasma frequency is 2.57 eV in the ab plane and 2.44 along c, with a root mean square of 2.53.", "The resistivity times λ is 32.9 × 10⁻¹⁶ Ω m² in the ab plane and 35.6 along c, with a harmonic mean of 33.7.", "The mean plasma frequency is 1.43 eV for the majority spin and 2.08 eV for the minority spin, which add in squares. In these sums the two spins have 0.24 and 0.33 states per eV and atom, with root-mean-square velocities of 3.59 and 4.45 × 10⁵ m/s. With one relaxation time, the current's spin polarisation is 36%, in favour of the minority spin.", "The remaining notes are on the crystal's structure and ground state.", "The magnetic order is undecided, since the lowest states are too close to rank with confidence."]}, "run_times": {"this_property": ["r²SCAN single point with band energies, 7 runs (5 atoms, 640 k-points, spin-polarised): from 13 s (bands at 48 k-points) to 28 s (bands at 648 k-points) on 16 vCPUs (AMD EPYC), summing to 2.3 min.", "BoltzTraP2, band interpolation and Boltzmann transport, 4 runs (5 atoms, 8 bands): from 4 s (48 irreducible k-points) to 6 s (648 irreducible k-points) on 4 vCPUs (AMD EPYC), summing to 18 s.", "Together these used 39 vCPU-minutes."]}}